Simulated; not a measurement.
{"formula": "Cs3NaW2O8", "space_group": "P-3m1", "property": "elastic stiffness", "method": {"name": "r²SCAN, from the stresses under strains of about 1% with the atoms relaxed, at 0 K", "program": "dft", "known_error": "In our tests of r²SCAN on semiconductors and insulators without moments, the bulk modulus was typically 6% from the measured one (167 crystals), and the shear modulus 4%, mostly too high (57)."}, "notes": ["The constants are the independent ones, in Voigt's notation, with x along a and y in the plane of a and b.", "The first three moduli are a polycrystal's, as Hill's means of Reuss's and Voigt's bounds, and they give the sound speeds and the Debye temperature. The hydrostatic bulk modulus is a single crystal's, in the limit of zero pressure. The minimum conductivity is Cahill's estimate of what vibrations alone would carry in the same solid fully disordered, at high temperature, and isn't the crystal's.", "An elastically stable crystal can still have unstable vibrations.", "The values leave out spin–orbit coupling.", "The remaining notes are on the crystal's structure and ground state.", "In a wide-gap oxide of Ti, V, Nb, Ta, Mo or W, the gap in r²SCAN is typically 0 to 15% below the measured edge of absorption, by our tests."], "caution": "Some of these results are doubtful; see the notes after them.", "structure": {"cell": {"a": 6.361, "c": 8.253}, "sites": [["Cs", "1a", 0, 0, 0], ["Cs", "2d", "1/3", "2/3", 0.3302], ["Na", "1b", 0, 0, 0.5], ["W", "2d", "1/3", "2/3", 0.7648], ["O", "2d", "1/3", "2/3", 0.9791], ["O", "6i", 0.1812, 0.8188, 0.6892]], "relaxed_in": "r²SCAN", "starting_structure": "a calculated one from the Alexandria database"}, "values": {"bulk_modulus_GPa": 26.8, "shear_modulus_GPa": 12.0, "young_modulus_GPa": 31.2, "poisson_ratio": 0.31, "elastically_stable": true, "elastic_constants_GPa": {"C11": 45.5, "C12": 22.2, "C13": 8.5, "C33": 72.5, "C44": 8.2, "C14": 3.2}, "density_g_per_cm3": 5.27, "hydrostatic_bulk_modulus_GPa": 26.6, "bulk_modulus_bounds_GPa": [26.6, 26.9], "shear_modulus_bounds_GPa": [10.0, 13.9], "universal_anisotropy_index": 2.0, "bulk_over_shear_modulus": 2.24, "young_moduli_along_x_y_z_GPa": [31.6, 31.6, 70.4], "linear_compressibilities_along_x_y_z_per_TPa": [13.4, 13.4, 10.6], "longitudinal_sound_speed_km_per_s": 2.85, "transverse_sound_speed_km_per_s": 1.51, "mean_sound_speed_km_per_s": 1.68, "debye_temperature_K": 183, "minimum_lattice_thermal_conductivity_W_per_m_K": 0.43}, "ground_state": {"method": "r²SCAN", "program": "dft", "energy_above_hull_meV_per_atom": 7, "magnetic_order": "none"}, "notes_on_the_results": {"notes": ["The crystal is so anisotropic that its polycrystal's shear modulus, and what follows from that, is only a rough guide."]}, "run_times": {"this_property": ["r²SCAN relaxation in a fixed cell for the elastic constants, 5 runs (14 atoms, 100 k-points): from 5 s (3 steps) to 22 s (6 steps) on 16 vCPUs, summing to 78 s."]}}